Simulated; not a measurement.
{"formula": "C10H12Br6N4O", "space_group": "Fdd2", "property": "electric field gradients and quadrupole couplings", "method": {"name": "r²SCAN+rVV10", "program": "dft", "known_error": "In our tests on 74 crystals, 83 quadrupole couplings of various elements lay typically 10% from the measured ones, and within 25% four times in five, though small ones can be far off."}, "notes": ["The gradients are for atoms at rest. Vzz is the tensor's principal value of largest size. A coupling is the size of eQVzz/h, for the isotope's tabulated quadrupole moment Q (Stone, IAEA, INDC(NDS)-0833, 2021). A site's number counts its element's sites in the structure's order.", "Our tests had no ²H, and no ¹⁴N in a molecule. Where water or a CH₃, NH₃ or NH₄ group turns, a measured coupling is an average, and can be far smaller.", "The remaining notes are on the crystal's structure and ground state.", "In a crystal of molecules, the gap in r²SCAN+rVV10 was typically 35 to 45% narrower than by G₀W₀ in our tests."], "caution": "Some of these results are doubtful; see the notes after them.", "values": {"sites": {"C1": {"Vzz_1e21_V_per_m2": 3.39, "asymmetry": 0.19}, "C2": {"Vzz_1e21_V_per_m2": 2.6, "asymmetry": 0.37}, "C3": {"Vzz_1e21_V_per_m2": -2.11, "asymmetry": 0.23}, "C4": {"Vzz_1e21_V_per_m2": -2.42, "asymmetry": 0.9}, "C5": {"Vzz_1e21_V_per_m2": -2.43, "asymmetry": 0.07}, "H1": {"Vzz_1e21_V_per_m2": 2.79, "asymmetry": 0.06, "isotope": "2H", "quadrupole_coupling_size_MHz": 0.193, "highest_NQR_line_MHz": 0.148}, "H2": {"Vzz_1e21_V_per_m2": 3.35, "asymmetry": 0.11, "isotope": "2H", "quadrupole_coupling_size_MHz": 0.232, "highest_NQR_line_MHz": 0.18}, "H3": {"Vzz_1e21_V_per_m2": 2.74, "asymmetry": 0.07, "isotope": "2H", "quadrupole_coupling_size_MHz": 0.189, "highest_NQR_line_MHz": 0.145}, "H4": {"Vzz_1e21_V_per_m2": 2.32, "asymmetry": 0.05, "isotope": "2H", "quadrupole_coupling_size_MHz": 0.161, "highest_NQR_line_MHz": 0.122}, "H5": {"Vzz_1e21_V_per_m2": 2.26, "asymmetry": 0.05, "isotope": "2H", "quadrupole_coupling_size_MHz": 0.156, "highest_NQR_line_MHz": 0.119}, "H6": {"Vzz_1e21_V_per_m2": 2.84, "asymmetry": 0.05, "isotope": "2H", "quadrupole_coupling_size_MHz": 0.196, "highest_NQR_line_MHz": 0.15}, "O": {"Vzz_1e21_V_per_m2": -12.1, "asymmetry": 0.82, "isotope": "17O", "quadrupole_coupling_size_MHz": 7.48, "highest_NQR_line_MHz": 2.04}, "N1": {"Vzz_1e21_V_per_m2": -9.23, "asymmetry": 0.03, "isotope": "14N", "quadrupole_coupling_size_MHz": 4.56, "highest_NQR_line_MHz": 3.46}, "N2": {"Vzz_1e21_V_per_m2": 2.97, "asymmetry": 0.42, "isotope": "14N", "quadrupole_coupling_size_MHz": 1.47, "highest_NQR_line_MHz": 1.26}, "Br1": {"Vzz_1e21_V_per_m2": 75.5, "asymmetry": 0.19, "Vzz_axis": "towards a neighbouring C", "isotope": "79Br", "quadrupole_coupling_size_MHz": 563, "highest_NQR_line_MHz": 283}, "Br2": {"Vzz_1e21_V_per_m2": -3.56, "asymmetry": 0.39, "Vzz_axis": "at 77° to the line to its nearest atom, an H", "isotope": "79Br", "quadrupole_coupling_size_MHz": 26.6, "highest_NQR_line_MHz": 13.6}, "Br3": {"Vzz_1e21_V_per_m2": 75.8, "asymmetry": 0.14, "Vzz_axis": "towards a neighbouring C", "isotope": "79Br", "quadrupole_coupling_size_MHz": 566, "highest_NQR_line_MHz": 284}}}, "structure": {"cell": {"a": 12.014, "b": 48.548, "c": 6.177}, "sites": [["C", "16b", 0.0573, 0.077, 0], ["C", "16b", 0.0581, 0.1054, 0.9804], ["C", "16b", 0.0903, 0.3247, 0.9197], ["C", "16b", 0.1099, 0.0612, 0.8431], ["C", "16b", 0.1122, 0.1164, 0.8007], ["H", "16b", 0.0171, 0.0672, 0.1375], ["H", "16b", 0.0525, 0.4912, 0.7487], ["H", "16b", 0.0188, 0.1185, 0.1002], ["H", "16b", 0.048, 0.2768, 0.1627], ["H", "16b", 0.0673, 0.023, 0.9801], ["H", "16b", 0.1062, 0.0212, 0.7211], ["O", "8a", 0, 0, 0.1471], ["N", "16b", 0.0897, 0.3516, 0.8974], ["N", "16b", 0.1203, 0.0317, 0.8643], ["Br", "16b", 0.0154, 0.3039, 0.7038], ["Br", "16b", 0.1223, 0.2249, 0.8002], ["Br", "16b", 0.122, 0.1552, 0.7699]], "relaxed_in": "r²SCAN+rVV10", "starting_structure": "a measured one from the Crystallography Open Database"}, "ground_state": {"method": "r²SCAN+rVV10", "program": "dft", "energy_above_hull_meV_per_atom": 218, "magnetic_order": "none"}, "notes_on_the_results": {"notes": ["By Löwdin's projections, Br1's p orbital along the axis of Vzz holds 1.18 electrons, and the two across it 1.93 each on average; Br2's p orbital along the axis of Vzz holds 1.91 electrons, and the two across it 1.87 each on average; Br3's p orbital along the axis of Vzz holds 1.18 electrons, and the two across it 1.94 each on average. These counts move charge from anions to cations, so they compare only between sites with like neighbours, and to about 0.03 electron. In our tests such counts followed large changes of a gradient, but not always those of about 10%.", "Where the asymmetry is near 1, Vzz's sign and axis say little."]}, "run_times": {"this_property": ["r²SCAN+rVV10 single point with electric field gradients (66 atoms, 72 k-points): 39 s on 16 vCPUs (AMD EPYC).", "r²SCAN+rVV10 single point (66 atoms, 72 k-points): 64 s on 16 vCPUs (AMD EPYC).", "Together these used 27 vCPU-minutes."]}}